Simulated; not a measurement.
{"formula": "HfTiSe4", "space_group": "P2/m", "property": "Seebeck coefficient against doping and temperature", "of": {"carriers": "holes"}, "method": {"name": "Boltzmann equation at a constant relaxation time, on HSE06's bands with spin–orbit coupling, as our own script fitted them to its levels and r²SCAN's", "program": "The DFT code and BoltzTraP2 26.3.1", "known_error": "In our tests on five undoped semimetals at 300 K, it had the wrong sign in two, and missed the measured coefficients by 8 to 79 μV/K, while it gave another, Fe₂VAl, a false gap of about 1 eV. In later tests with the DFT code on ScAs and WSi₂, whose bands overlap by over 1 eV, it had the right signs, and missed their small coefficients by up to 7 μV/K. In our tests on 16 doped crystals with gaps under 1 eV in r²SCAN, it missed 66 measured coefficients by 20 μV/K in the median, and nine in ten by under 70."}, "notes": ["BoltzTraP2 interpolated the bands from 617 k-points that symmetry leaves distinct, and misses further points near the edges by about 1 meV.", "The undoped values hang on the gap, and the coefficient above all on the assumption that electrons and holes have the same relaxation time. At 300 K they hold only for a perfect crystal, since a real one's defects can outnumber so few carriers.", "Each mass is that of one parabolic band with as many holes and the same conductivity or Seebeck coefficient. Those are of the holes alone, and count the undoped crystal's own among them.", "The values without an axis are for grains of all orientations side by side. In so low a symmetry the axes are the conductivity's principal ones, which are found anew at each doping and temperature.", "While one sign of carrier conducts, the coefficient depends on how the relaxation time changes with energy, and not on its length. The second set of values has scattering in proportion to the density of states, which in doped crystals missed measurements by more, nearly always falling short, and sometimes had the wrong sign.", "Doping only moves the Fermi level in the static crystal's bands, which is crude at 10²¹ per cm³. Phonon drag and polarons are left out, and whether the crystal can be so doped or so heated isn't calculated."], "caution": "Some of these results are doubtful; see the notes after them.", "structure": {"cell": {"a": 6.129, "b": 3.657, "c": 6.335, "beta": 90.04}, "sites": [["Hf", "1a", 0, 0, 0], ["Ti", "1f", 0, 0.5, 0.5], ["Se", "2m", 0.2472, 0, 0.3429], ["Se", "2n", 0.2543, 0.5, 0.8241]], "relaxed_in": "r²SCAN+rVV10", "starting_structure": "a calculated one from the Materials Project"}, "values": {"net_doping_per_cm3": [1e+18, 1e+19, 1e+20, 1e+21], "seebeck_coefficient_microvolt_per_K": {"300 K": [353, 178, 77, 25], "600 K": [146, 248, 139, 50], "900 K": [74, 122, 178, 74]}, "seebeck_coefficient_with_scattering_by_density_of_states_microvolt_per_K": {"300 K": [283, 108, 20, 8], "600 K": [240, 184, 56, 16], "900 K": [174, 168, 95, 26]}, "seebeck_coefficient_by_axis_microvolt_per_K": {"best conducting": {"300 K": [352, 175, 73, 23], "600 K": [118, 248, 132, 47], "900 K": [35, 89, 171, 71]}, "second": {"300 K": [353, 176, 74, 24], "600 K": [174, 238, 134, 49], "900 K": [91, 134, 169, 73]}, "third": {"300 K": [378, 225, 121, 29], "600 K": [153, 321, 204, 57], "900 K": [197, 237, 245, 83]}}, "conductivity_over_relaxation_time_1e18_per_ohm_m_s": {"300 K": [0.13, 1.2, 9.1, 53], "600 K": [0.55, 1.1, 8.4, 53], "900 K": [2.4, 2.6, 7.9, 52]}, "conductivity_over_relaxation_time_by_axis_1e18_per_ohm_m_s": {"best conducting": {"300 K": [0.2, 1.8, 13, 66], "600 K": [0.77, 1.7, 12, 65], "900 K": [3.4, 3.6, 11, 64]}, "second": {"300 K": [0.18, 1.7, 12, 63], "600 K": [0.76, 1.6, 11, 63], "900 K": [3.2, 3.6, 10, 62]}, "third": {"300 K": [0.013, 0.13, 2.1, 31], "600 K": [0.11, 0.21, 2.3, 30], "900 K": [0.61, 0.7, 2.6, 29]}}, "undoped_seebeck_coefficient_microvolt_per_K": {"300 K": 236, "600 K": 109, "900 K": 67}, "undoped_seebeck_coefficient_with_scattering_by_density_of_states_microvolt_per_K": {"300 K": 452, "600 K": 244, "900 K": 175}, "undoped_seebeck_coefficient_by_axis_microvolt_per_K": {"best conducting": {"300 K": 290, "600 K": 77, "900 K": 28}, "second": {"300 K": 222, "600 K": 142, "900 K": 85}, "third": {"300 K": -117, "600 K": 105, "900 K": 192}}, "undoped_conductivity_over_relaxation_time_1e18_per_ohm_m_s": {"300 K": 0.012, "600 K": 0.51, "900 K": 2.4}, "undoped_conductivity_over_relaxation_time_by_axis_1e18_per_ohm_m_s": {"best conducting": {"300 K": 0.017, "600 K": 0.73, "900 K": 3.3}, "second": {"300 K": 0.017, "600 K": 0.71, "900 K": 3.2}, "third": {"300 K": 0.0019, "600 K": 0.1, "900 K": 0.6}}, "undoped_carriers_of_each_sign_per_cm3": {"300 K": 6.8e+16, "600 K": 3.6e+18, "900 K": 2e+19}, "fermi_level_below_the_valence_band_top_eV": {"300 K": [-0.04, 0.03, 0.16, 0.47], "600 K": [-0.08, -0.02, 0.14, 0.46], "900 K": [-0.05, -0.03, 0.1, 0.45]}, "conductivity_mass_in_electron_masses": {"300 K": [0.22, 0.23, 0.31, 0.53], "600 K": [0.28, 0.28, 0.34, 0.53], "900 K": [0.34, 0.34, 0.37, 0.54]}, "seebeck_mass_in_electron_masses": {"300 K": [0.34, 0.37, 0.57, 0.82], "600 K": [0.46, 0.48, 0.59, 0.84], "900 K": [0.58, 0.58, 0.64, 0.85]}, "highest_power_factor_over_relaxation_time_1e10_W_per_m_K2_s": {"300 K": 5.4, "600 K": 17, "900 K": 31}, "doping_at_that_power_factor_per_cm3": {"300 K": 1e+20, "600 K": 2e+20, "900 K": 3e+20}, "seebeck_coefficient_at_that_power_factor_microvolt_per_K": {"300 K": 71, "600 K": 115, "900 K": 120}, "with_a_coefficient_of_at_least_100_microvolt_per_K": {"highest_power_factor_over_relaxation_time_1e10_W_per_m_K2_s": {"300 K": 4.8}, "doping_at_that_power_factor_per_cm3": {"300 K": 5e+19}, "seebeck_coefficient_at_that_power_factor_microvolt_per_K": {"300 K": 101}}, "gap_of_these_bands_eV": 0.27}, "ground_state": {"method": "r²SCAN+rVV10", "program": "dft", "energy_above_hull_meV_per_atom": 15, "magnetic_order": "none"}, "notes_on_the_results": {"notes": ["The bands are r²SCAN's, corrected by a fit to HSE06's own levels at 45 k-points. Near the edges the fit misses a point that is left out of it by about 6 meV, on average.", "The bands have a gap of 0.27 eV, against an overlap of 0.09 eV in r²SCAN with spin–orbit coupling.", "Within 0.3 eV of their top, the valence bands have maxima at Γ (one valley) and at Γ (one valley, 0.11 eV lower).", "The undoped crystal's own electrons and holes change the coefficient by 10 μV/K or more up to 10¹⁹ per cm³ at 600 K and up to 10²⁰ at 900 K, and the second set's often at heavier doping and lower temperature too. Those values hang on the gap, and on giving electrons and holes the same relaxation time.", "The highest power factor is sought among the dopings of 10¹⁷ to 10²¹ per cm³ that give the coefficient the carriers' own sign, and leave the Fermi level within 0.5 eV of the gap. At 300 K its coefficient is under 100 μV/K in size, so the carriers' own conduction of heat would leave a poor thermoelectric.", "The remaining notes are on the crystal's structure and ground state.", "In r²SCAN+rVV10, a gap as narrow as this crystal's is often half the real one, or less.", "Spin–orbit coupling takes the ground state's density of states at the Fermi level from 0.00 to 0.05 per eV per atom."]}, "run_times": {"this_property": ["r²SCAN single point, 2 runs (6 atoms): 7 s (60 k-points) and 22 s (576 k-points) on 4 vCPUs (AMD EPYC).", "r²SCAN single point with band energies (6 atoms, 320 k-points, bands at 435 k-points): 12 s on 16 vCPUs (AMD EPYC).", "r²SCAN single point with band energies (6 atoms, 320 k-points, bands at 37 k-points): 22 s on 4 vCPUs (AMD EPYC).", "r²SCAN+SOC single point with band energies, 11 runs (6 atoms, 360 k-points): from 11 s (bands at 43 k-points) to 39 s (bands at 15 k-points) on 16 vCPUs, summing to 4.8 min.", "Gaussian-process model of a hybrid's correction to the bands, 3 runs: 1 to 2 s each on 4 vCPUs (Intel Xeon), summing to 4 s.", "HSE06+SOC single point with band energies, 2 runs (6 atoms, 45 k-points, light settings): 1.7 min (bands at 12 k-points) and 2.8 min (bands at 18 k-points) on 16 vCPUs (Intel Xeon).", "BoltzTraP2, band interpolation and Boltzmann transport (6 atoms, 6 bands, 617 irreducible k-points): 29 s on 4 vCPUs (Intel Xeon).", "BoltzTraP2, band interpolation and search for valleys (6 atoms, 6 bands, 617 irreducible k-points): 27 s on 4 vCPUs (Intel Xeon).", "Together these used 2.6 vCPU-hours."]}}